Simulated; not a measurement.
{"formula": "Ba2NH", "space_group": "R-3m", "property": "orbital make-up of the electronic states", "method": {"name": "r²SCAN, with Löwdin's projections of the states", "program": "our DFT code", "known_error": "In our tests on 61 crystals, our DFT code and VASP agreed within 0.05 eV on a centre and 1 point on a share nine times in ten, but another choice of orbitals often changes a share by 10 to 60% of itself, and typically moves a centre by 0.1 eV, or by 0.3 for an early metal's d and 0.7 for a metal's p."}, "notes": ["Our DFT code projects the states on free atoms' orbitals, made orthogonal by Löwdin's method, and our own script averages over energy, so counts and shares are approximate.", "A shell's centre is the mean energy of the middle 80% of its filled states, over all its element's atoms, and its marks are the means around their 10% and 90% points. Its count includes its share of the bonds, so a formally empty shell has one too.", "What a shell has below the lowest energy that is counted, as in the 2s bands of N, O and F, is left out, so its count can be short.", "Energies are from the valence-band top, and states are counted down to −12 eV, or −17 for Ba 5p. A shell may have gaps between its marks, so its centre is a mean and needn't be a level. Weight in a distant band can pull a mark far out, and the centre too.", "The shares of the highest filled and the lowest empty state are means over any states that are degenerate with them. Those within 0.3 eV can differ, since a flatter band nearby can outweigh that state.", "The rest of the states lies in shells that aren't named, such as most elements' outer s, or in no orbital, as between the atoms. Most metals' empty p shells aren't projected on, so their neighbours' counts and shares take in part of that weight.", "The empty d shell of Ba is projected on for the shares, and not for the counts.", "The d shell of Ba is wide enough to take in part of the neighbours' states, so its weight in the filled states can be too high.", "These states are calculated without spin–orbit coupling, which would split Ba 5p.", "The remaining notes are on the crystal's structure and ground state.", "A real form can lie above another if it is made at high pressure or temperature. DFT can also misrank two forms, as r²SCAN puts rutile above anatase, and hcp Co above bcc.", "The gap in r²SCAN is typically 20 to 30% too narrow, by our tests."], "structure": {"cell": {"a": 4.008, "c": 20.714}, "sites": [["Ba", "6c", 0, 0, 0.2609], ["N", "3a", 0, 0, 0], ["H", "3b", 0, 0, 0.5]], "relaxed_in": "r²SCAN", "starting_structure": "a measured one from the Crystallography Open Database"}, "values": {"filled_shells": {"Ba 5p": {"electrons_per_atom": 6.0, "centre_eV": -12.55, "lower_mark_eV": -13.6, "upper_mark_eV": -11.5}, "N 2p": {"electrons_per_atom": 4.7, "centre_eV": -0.49, "lower_mark_eV": -0.9, "upper_mark_eV": -0.2}, "H 1s": {"electrons_per_atom": 1.6, "centre_eV": -2.74, "lower_mark_eV": -3.0, "upper_mark_eV": -1.9}}, "shares_within_0.3_eV_of_the_valence_band_top_percent": {"N 2p": 70, "Ba 5d": 17, "H 1s": 5, "the rest": 8}, "shares_within_0.3_eV_of_the_conduction_band_bottom_percent": {"Ba 5d": 97, "N 2p": 1, "the rest": 2}, "shares_of_the_highest_filled_state_percent": {"N 2p": 71, "H 1s": 12, "Ba 5d": 9, "the rest": 8}, "shares_of_the_lowest_empty_state_percent": {"Ba 5d": 99, "the rest": 1}}, "ground_state": {"method": "r²SCAN", "program": "our DFT code", "energy_above_hull_meV_per_atom": 13, "magnetic_order": "none"}, "notes_on_the_results": {"notes": ["The highest energy at which Ba 5p holds most of the states is −12.05 eV, and the next band begins 1.45 eV above that.", "The remaining notes are on the crystal's structure and ground state.", "The crystal lies 13 meV per atom above another structure of this formula, one from OQMD in space group P-3m1."]}, "run_times": {"this_property": ["Our DFT code, r²SCAN single point with density of states, 2 runs (4 atoms, 8×8×8 k-mesh, 16×16×16 k-mesh for the density of states): 20 to 25 s each on 4 vCPUs (AMD EPYC).", "Of these, the runs added for the analysis of the shells (methods run: r²SCAN) used 80 vCPU-seconds.", "Of these, the runs added for the analysis of the band edges (methods run: r²SCAN) used 1.7 vCPU-minutes.", "A calculation may also rest on runs that weren't added for it."]}}